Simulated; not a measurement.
{"formula": "Li2Sr2Ge3", "space_group": "Cmcm", "property": "orbital make-up of the electronic states", "method": {"name": "r²SCAN, with Löwdin's projections of the states", "program": "our DFT code", "known_error": "In our tests on 61 crystals, our DFT code and VASP agreed within 0.05 eV on a centre and 1 point on a share nine times in ten, but another choice of orbitals often changes a share by 10 to 60% of itself, and typically moves a centre by 0.1 eV, or by 0.3 for an early metal's d and 0.7 for a metal's p."}, "notes": ["Our DFT code projects the states on free atoms' orbitals, made orthogonal by Löwdin's method, and our own script averages over energy, so counts and shares are approximate.", "A shell's centre is the mean energy of the middle 80% of its filled states, over all its element's atoms, and its marks are the means around their 10% and 90% points. Its count includes its share of the bonds, so a formally empty shell has one too.", "Energies are from the Fermi level, and states are counted down to −17 eV. A shell may have gaps between its marks, so its centre is a mean and needn't be a level. Weight in a distant band can pull a mark far out, and the centre too.", "Densities of states are of both spins, and are converged to about 5%, except beside narrow peaks and in dips. Those at the Fermi level are averaged over about 0.1 eV, so beside a steep edge they take in its tail.", "The rest of the states lies in shells that aren't named, such as most elements' outer s, or in no orbital, as between the atoms. Most metals' empty p shells aren't projected on, so their neighbours' counts and shares take in part of that weight.", "The empty d shell of Sr is projected on for the shares, and not for the counts.", "The d shell of Sr is wide enough to take in part of the neighbours' states, so its weight at the Fermi level can be too high."], "values": {"filled_shells": {"Ge 4s": {"electrons_per_atom": 1.6, "centre_eV": -7.78, "lower_mark_eV": -10.3, "upper_mark_eV": -4.4}, "Ge 4p": {"electrons_per_atom": 3.6, "centre_eV": -1.58, "lower_mark_eV": -4.5, "upper_mark_eV": -0.3}}, "states_at_the_fermi_level_per_eV_per_atom": 0.39, "mean_states_per_eV_per_atom_in_ranges_from_the_fermi_level": {"−1.5 to 0 eV": 0.61, "−0.3 to 0 eV": 0.5, "0 to 0.3 eV": 0.3, "0 to 1.5 eV": 0.2}, "shares_at_the_fermi_level_percent": {"Ge 4p": 67, "Sr 4d": 27, "Ge 4s": 2, "the rest": 5}, "states_at_the_fermi_level_per_eV_per_atom_of_its_element": {"Sr 4d": 0.37, "Ge 4s": 0.014, "Ge 4p": 0.61}}, "structure": {"cell": {"a": 4.627, "b": 19.8, "c": 7.148}, "sites": [["Li", "8f", 0, 0.1891, 0.0579], ["Sr", "4c", 0, 0.3399, 0.25], ["Sr", "4c", 0, 0.5578, 0.25], ["Ge", "4c", 0, 0.7218, 0.25], ["Ge", "8f", 0, 0.056, 0.5769]], "relaxed_in": "r²SCAN", "starting_structure": "a calculated one, made by putting other elements into a structure from the Materials Project or the Crystallography Open Database and relaxing it with the learned potential PET-OMat"}, "ground_state": {"method": "r²SCAN", "program": "our DFT code", "energy_above_hull_meV_per_atom": 17, "magnetic_order": "none"}, "notes_on_the_results": {"notes": ["Within 1.5 eV of the Fermi level the density of states, per eV and atom and averaged over about 0.1 eV, is highest (0.88) at −0.60 eV. It stays above half of that from −2.08 to −0.08 eV, which reaches beyond those 1.5 eV. Within 1.5 eV of the Fermi level it is lowest (0.11) at +1.40 eV."]}, "run_times": {"this_property": ["Our DFT code, r²SCAN single point with density of states, 2 runs (14 atoms, 320 k-points, 2,025-point k-mesh for the density of states): 2.1 to 3.8 min each on 16 vCPUs (Intel Xeon).", "Of these, the runs added for the analysis of the shells (methods run: r²SCAN) used 61 vCPU-minutes.", "Of these, the runs added for the analysis of the Fermi level (methods run: r²SCAN) used 34 vCPU-minutes.", "A calculation may also rest on runs that weren't added for it."]}}